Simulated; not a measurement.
{"material": "ZrNi₂Ga on 6H-SiC(000-1)", "family": "contacts to silicon carbide", "design": {"semiconductor": "6H-SiC", "face": "(000-1)", "contact": "ZrNi2Ga"}, "name": "ZrNi₂Ga on 6H-SiC(000-1)", "semiconductor": "6H-SiC", "semiconductor_face": "(000-1)", "contact": "ZrNi2Ga", "contact_structure": "relaxed from COD 1522464", "contact_space_group": "Fm-3m", "spin": "none, so any magnetic order is left out", "terminating_element": null, "segregated_element": null, "method": "Periodic cells of alternating semiconductor and contact, each with two interfaces and its own orientation of the contact, which takes the strain. The learned potential PET-MAD chose each cell's endings and arrangement. Our DFT code then relaxed all but the semiconductor's middle in r²SCAN (PAW, 480 eV). A barrier joins r²SCAN's Fermi level to the bulk's HSE06 band edges through the electrostatic potential in that middle, with spin–orbit coupling in the valence edge. It is the named face's, and the interface energy is the mean of that face's and the opposite one's. The interface energy is against the bulk semiconductor and the strained contact, whose strain energy is the learned potential's, at the chemical potentials given, which are in the middle of any range that is left free, and against the pure element for any added atoms. That with no reservoir has each cell at the potentials that favour it least, of those that the two crystals allow. A relaxation has settled once its forces are under 0.12 eV/Å and the next step promises under 0.03 eV, or once they are under 0.35 eV/Å and two steps have gained under 0.03 eV.", "check_against_measurements": {"summary": "This method failed its comparison with measurements on such contacts. Against 8 published barriers of cleanly laid or reacted contacts on bare 6H-SiC, it was 0.39 eV off (root mean square), and 0.18 eV too high on average. Seven more, on oxygen-covered 3C-SiC, were 0.71 eV too low. Over all 15, the difference between two contacts was 0.51 eV off, which is worse than the 0.41 eV of predicting none, and had the right sign in only 12 of 23 pairs that differ by 0.2 eV or more. Most compounds, and interface energies, are unchecked. The calculated gaps are 0.11 to 0.14 eV under the measured ones in Hara's thesis (Kyoto University). So these values are this method's, and aren't known to be a real contact's.", "properties": {}}, "notes": ["with one cell, the barrier is that of the arrangement found, and another search could give a different one", "on this polar face the barrier is rough, as the potential's slope in the semiconductor's middle is followed in a straight line to the face", "every interface is clean and at 0 K; the search lets the outer 3 to 4 Å of each crystal mix, which for a reactive metal can take up most or all of the contact, as that may be only 11 Å thick", "the search is short and can miss the lowest arrangement, and the barriers have no image lowering or band bending", "the k-mesh is shifted to leave out the zone's centre, so states at a band's very edge aren't sampled; a negative barrier means that the Fermi level lies in the band, and its size is rough", "VASP supplied the band edges' small steps from the k-mesh to the true extrema, and the spin–orbit shift", "the search could add or remove outer atoms, so the element that meets the contact needn't be the one that usually ends this face"], "electron_barrier_eV": 0.86, "hole_barrier_eV": 2.05, "hse06_band_gap_eV": 2.91, "interface_energy_J_per_m2": 1.44, "interface_energy_with_no_reservoir_J_per_m2": 2.14, "values_are": "means over the cells", "cells_without_a_result": 0, "barrier_standard_error_eV": 0.27, "barrier_standard_error_is": "from the 0.27 eV by which such a contact's cells usually scatter", "chemical_potentials_against_the_elements_eV": {"Si": -0.36, "C": -0.36, "Zr": -0.72, "Ni": -0.36, "Ga": -0.72}, "cells": [{"contact_face": "(111)", "contact_strains_percent": [-5.1, -5.1], "area_angstrom2": 57.4, "formula": "C56Ga12Ni27Si64Zr12", "electron_barrier_eV": 0.86, "hole_barrier_eV": 2.05, "interface_energy_J_per_m2": 1.44, "rough_electron_barrier_at_the_opposite_face_eV": 0.69, "k_mesh": [4, 4, 1], "largest_force_eV_per_angstrom": 0.115, "relaxation_settled": true, "thickest_mixed_layer_angstrom": 0.9, "contact_atoms": 51, "contact_atoms_over_3.6_angstrom_from_the_semiconductors": 26, "structure_from_the_learned_potential": {"lattice_angstrom": [[6.153, 5.329, 0.0], [-7.692, 2.664, 0.0], [-0.741, 2.244, 34.644]], "species": ["Ga", "Ga", "Ga", "Ga", "Ni", "Ni", "Ni", "Ni", "Zr", "Zr", "Zr", "Ni", "Zr", "Si", "Ni", "Ni", "Si", "Si", "Si", "Si", "Si", "Si", "Si", "C", "C", "C", "C", "C", "C", "C", "Si", "Si", "Si", "Si", "Si", "Si", "Si", "C", "C", "C", "C", "C", "C", "C", "Si", "Si", "Si", "Si", "Si", "Si", "Si", "C", "C", "C", "C", "C", "C", "C", "Si", "Si", "Si", "Si", "Si", "Si", "Si", "C", "C", "C", "C", "C", "C", "C", "Si", "Si", "Si", "Si", "Si", "Si", "Si", "C", "C", "C", "C", "C", "C", "C", "Si", "Si", "Si", "Si", "Si", "Si", "Si", "C", "C", "C", "C", "C", "C", "C", "Si", "Si", "Si", "Si", "Si", "Si", "Si", "C", "C", "C", "C", "C", "C", "C", "Si", "Si", "Si", "Si", "Si", "Si", "Si", "C", "C", "C", "C", "C", "C", "C", "Si", "Si", "Si", "Si", "Si", "Si", "Si", "Ni", "Ni", "Ni", "Ni", "Ni", "Ni", "Ni", "Ga", "Ga", "Ga", "Ga", "Ni", "Zr", "Zr", "Zr", "Zr", "Ni", "Ni", "Ni", "Ni", "Ga", "Ga", "Ga", "Ga", "Ni", "Ni", "Ni", "Ni", "Zr", "Zr", "Zr", "Zr", "Ni", "Ni", "Ni", "Ni"], "cartesian_positions_angstrom": [[-4.471, 5.106, -15.442], [-0.787, 3.907, -15.255], [-1.47, 7.684, -15.199], [2.374, 6.526, -14.626], [4.03, 4.508, -14.404], [0.765, 1.977, -14.375], [0.073, 5.997, -14.105], [-2.978, 3.505, -14.219], [-5.962, 3.03, -12.775], [-1.568, 1.07, -12.604], [-2.09, 5.933, -12.782], [-4.643, 5.057, -12.997], [0.088, 3.644, -12.5], [2.654, 4.504, -12.671], [1.572, 6.278, -11.904], [-3.056, 3.424, -11.872], [0.03, 1.751, -10.432], [-4.604, 4.517, -10.505], [-1.561, 4.423, -10.372], [-0.008, 7.045, -10.354], [4.585, 4.464, -10.4], [-3.122, 1.8, -10.3], [1.591, 4.466, -10.299], [-1.569, 6.207, -9.782], [0.023, 3.551, -9.821], [-6.118, 3.541, -9.838], [-1.546, 0.917, -9.806], [-3.106, 3.58, -9.724], [3.094, 3.562, -9.719], [1.529, 6.214, -9.662], [-6.137, 3.554, -7.906], [-1.55, 6.215, -7.868], [0.004, 3.553, -7.89], [-1.538, 0.897, -7.885], [-3.09, 3.564, -7.854], [3.085, 3.554, -7.842], [1.535, 6.22, -7.807], [-1.532, 8.001, -7.286], [-1.538, 2.672, -7.274], [-0.011, 5.323, -7.254], [1.536, 2.661, -7.269], [-4.62, 2.674, -7.238], [-3.074, 5.332, -7.236], [3.087, 5.334, -7.242], [-4.618, 2.671, -5.341], [-3.075, 5.33, -5.339], [-1.535, 2.665, -5.358], [-0.006, 5.326, -5.346], [0.004, 0.002, -5.362], [1.535, 2.662, -5.355], [3.084, 5.331, -5.342], [-6.157, 3.554, -4.726], [3.073, 3.552, -4.725], [-3.074, 3.55, -4.725], [-1.538, 6.222, -4.726], [-1.532, 0.89, -4.728], [-0.0, 3.552, -4.727], [1.537, 6.217, -4.727], [-6.153, 3.553, -2.831], [3.077, 3.553, -2.831], [-3.077, 3.553, -2.831], [-1.538, 6.217, -2.831], [-1.538, 0.888, -2.831], [0.0, 3.553, -2.831], [1.538, 6.217, -2.831], [0.0, 1.776, -2.204], [1.538, 4.441, -2.204], [-4.615, 4.441, -2.204], [4.615, 4.441, -2.204], [-3.077, 1.776, -2.204], [-1.538, 4.441, -2.204], [0.0, 7.105, -2.204], [0.0, 1.776, -0.317], [1.538, 4.441, -0.317], [-4.615, 4.441, -0.317], [4.615, 4.441, -0.317], [-3.077, 1.776, -0.317], [-1.538, 4.441, -0.317], [0.0, 7.105, -0.317], [-4.615, 2.664, 0.307], [-3.077, 5.329, 0.307], [-1.538, 2.664, 0.307], [0.0, 5.329, 0.307], [0.0, 0.0, 0.307], [1.538, 2.664, 0.307], [3.077, 5.329, 0.307], [-4.615, 2.664, 2.2], [-3.077, 5.329, 2.2], [-1.538, 2.664, 2.2], [0.0, 5.329, 2.2], [0.0, 0.0, 2.2], [1.538, 2.664, 2.2], [3.077, 5.329, 2.2], [0.0, 1.776, 2.831], [1.538, 4.441, 2.831], [-4.615, 4.441, 2.831], [4.615, 4.441, 2.831], [-3.077, 1.776, 2.831], [-1.538, 4.441, 2.831], [0.0, 7.105, 2.831], [0.003, 1.773, 4.707], [1.542, 4.439, 4.708], [-4.62, 4.44, 4.712], [4.619, 4.431, 4.722], [-3.075, 1.779, 4.712], [-1.54, 4.445, 4.715], [-0.007, 7.099, 4.717], [-6.156, 3.543, 5.35], [3.077, 3.549, 5.359], [-3.08, 3.565, 5.341], [-1.538, 6.209, 5.394], [-1.53, 0.882, 5.335], [0.0, 3.554, 5.33], [1.536, 6.217, 5.33], [1.541, 6.221, 7.202], [-0.002, 3.55, 7.201], [-1.531, 0.881, 7.21], [-3.084, 3.575, 7.223], [-6.146, 3.533, 7.233], [3.065, 3.554, 7.251], [-1.539, 6.198, 7.31], [-1.539, 2.67, 7.796], [1.512, 2.645, 7.82], [3.07, 5.341, 7.822], [-4.598, 2.661, 7.844], [0.034, 5.303, 7.883], [-7.68, 2.659, 7.902], [-3.109, 5.341, 7.948], [-1.77, 2.492, 9.63], [1.349, 2.605, 9.662], [3.005, 5.662, 9.676], [-4.26, 2.589, 9.713], [0.276, 5.22, 9.776], [0.018, 0.019, 9.798], [-3.234, 5.398, 9.895], [2.062, 4.167, 11.022], [-4.974, 4.184, 11.016], [-1.35, 6.071, 11.045], [-0.241, 1.908, 11.079], [4.484, 4.988, 11.215], [-2.37, 3.793, 11.355], [1.089, 6.614, 11.384], [-2.803, 1.547, 12.141], [-0.072, 4.239, 12.268], [-6.805, 2.807, 12.334], [-3.706, 5.659, 12.468], [1.566, 2.502, 13.062], [-4.375, 3.203, 13.712], [2.397, 4.878, 13.839], [-0.796, 1.956, 13.938], [-1.418, 6.021, 13.958], [-6.81, 2.931, 14.991], [-2.967, 1.57, 15.162], [-3.789, 5.586, 14.982], [0.134, 4.191, 14.974], [4.715, 5.11, 15.868], [0.83, 6.424, 15.784], [1.622, 2.481, 15.721], [-2.159, 3.837, 15.783], [2.43, 4.674, 16.568], [-1.487, 6.102, 16.693], [-0.651, 1.96, 16.65], [-4.52, 3.362, 16.218], [0.066, 4.263, 17.709], [-3.808, 5.326, 17.732], [-3.15, 1.809, 17.732], [-6.52, 2.942, 17.792], [4.723, 5.177, 18.396], [0.884, 6.436, 19.811], [1.635, 2.473, 19.314], [-2.23, 3.838, 19.452]]}, "structure_relaxed_in_r2scan": {"lattice_angstrom": [[6.153, 5.329, 0.0], [-7.692, 2.664, 0.0], [-0.697, 2.219, 34.631]], "species": ["Ga", "Ga", "Ga", "Ga", "Ni", "Ni", "Ni", "Ni", "Zr", "Zr", "Zr", "Ni", "Zr", "Si", "Ni", "Ni", "Si", "Si", "Si", "Si", "Si", "Si", "Si", "C", "C", "C", "C", "C", "C", "C", "Si", "Si", "Si", "Si", "Si", "Si", "Si", "C", "C", "C", "C", "C", "C", "C", "Si", "Si", "Si", "Si", "Si", "Si", "Si", "C", "C", "C", "C", "C", "C", "C", "Si", "Si", "Si", "Si", "Si", "Si", "Si", "C", "C", "C", "C", "C", "C", "C", "Si", "Si", "Si", "Si", "Si", "Si", "Si", "C", "C", "C", "C", "C", "C", "C", "Si", "Si", "Si", "Si", "Si", "Si", "Si", "C", "C", "C", "C", "C", "C", "C", "Si", "Si", "Si", "Si", "Si", "Si", "Si", "C", "C", "C", "C", "C", "C", "C", "Si", "Si", "Si", "Si", "Si", "Si", "Si", "C", "C", "C", "C", "C", "C", "C", "Si", "Si", "Si", "Si", "Si", "Si", "Si", "Ni", "Ni", "Ni", "Ni", "Ni", "Ni", "Ni", "Ga", "Ga", "Ga", "Ga", "Ni", "Zr", "Zr", "Zr", "Zr", "Ni", "Ni", "Ni", "Ni", "Ga", "Ga", "Ga", "Ga", "Ni", "Ni", "Ni", "Ni", "Zr", "Zr", "Zr", "Zr", "Ni", "Ni", "Ni", "Ni"], "cartesian_positions_angstrom": [[-4.49, 5.102, -15.454], [-0.814, 3.909, -15.277], [-1.489, 7.709, -15.212], [2.375, 6.518, -14.659], [4.006, 4.495, -14.435], [0.746, 1.985, -14.389], [0.084, 6.001, -14.146], [-2.955, 3.481, -14.195], [-6.008, 3.025, -12.767], [-1.605, 1.022, -12.584], [-2.114, 5.905, -12.916], [-4.689, 5.062, -12.998], [0.035, 3.623, -12.537], [2.546, 4.526, -12.768], [1.568, 6.326, -11.958], [-3.095, 3.45, -11.84], [0.022, 1.74, -10.451], [-4.613, 4.507, -10.49], [-1.559, 4.441, -10.394], [-0.002, 7.037, -10.355], [4.636, 4.443, -10.442], [-3.124, 1.798, -10.295], [1.609, 4.482, -10.34], [-1.544, 6.201, -9.729], [0.032, 3.552, -9.84], [-6.128, 3.543, -9.82], [-1.543, 0.897, -9.801], [-3.102, 3.582, -9.711], [3.106, 3.568, -9.74], [1.537, 6.209, -9.632], [-6.138, 3.55, -7.903], [-1.542, 6.209, -7.853], [0.009, 3.552, -7.905], [-1.536, 0.888, -7.889], [-3.087, 3.563, -7.854], [3.09, 3.554, -7.865], [1.541, 6.214, -7.794], [-1.531, 7.999, -7.268], [-1.532, 2.667, -7.273], [-0.005, 5.314, -7.235], [1.54, 2.662, -7.269], [-4.617, 2.671, -7.228], [-3.075, 5.33, -7.226], [3.093, 5.328, -7.229], [-4.617, 2.67, -5.342], [-3.076, 5.33, -5.342], [-1.534, 2.664, -5.362], [-0.003, 5.32, -5.344], [0.004, 0.004, -5.36], [1.537, 2.663, -5.361], [3.087, 5.328, -5.342], [-6.154, 3.555, -4.72], [3.075, 3.551, -4.718], [-3.072, 3.551, -4.72], [-1.537, 6.221, -4.72], [-1.532, 0.89, -4.722], [0.001, 3.548, -4.721], [1.539, 6.216, -4.72], [-6.153, 3.553, -2.831], [3.077, 3.553, -2.831], [-3.077, 3.553, -2.831], [-1.538, 6.217, -2.831], [-1.538, 0.888, -2.831], [0.0, 3.553, -2.831], [1.538, 6.217, -2.831], [0.0, 1.776, -2.204], [1.538, 4.441, -2.204], [-4.615, 4.441, -2.204], [4.615, 4.441, -2.204], [-3.077, 1.776, -2.204], [-1.538, 4.441, -2.204], [0.0, 7.105, -2.204], [0.0, 1.776, -0.317], [1.538, 4.441, -0.317], [-4.615, 4.441, -0.317], [4.615, 4.441, -0.317], [-3.077, 1.776, -0.317], [-1.538, 4.441, -0.317], [0.0, 7.105, -0.317], [-4.615, 2.664, 0.307], [-3.077, 5.329, 0.307], [-1.538, 2.664, 0.307], [0.0, 5.329, 0.307], [0.0, 0.0, 0.307], [1.538, 2.664, 0.307], [3.077, 5.329, 0.307], [-4.615, 2.664, 2.2], [-3.077, 5.329, 2.2], [-1.538, 2.664, 2.2], [0.0, 5.329, 2.2], [0.0, 0.0, 2.2], [1.538, 2.664, 2.2], [3.077, 5.329, 2.2], [0.0, 1.776, 2.831], [1.538, 4.441, 2.831], [-4.615, 4.441, 2.831], [4.615, 4.441, 2.831], [-3.077, 1.776, 2.831], [-1.538, 4.441, 2.831], [0.0, 7.105, 2.831], [0.003, 1.778, 4.714], [1.54, 4.445, 4.714], [-4.622, 4.447, 4.719], [4.614, 4.434, 4.729], [-3.077, 1.787, 4.717], [-1.541, 4.452, 4.718], [-0.01, 7.104, 4.723], [-6.156, 3.546, 5.352], [3.072, 3.554, 5.364], [-3.082, 3.574, 5.337], [-1.542, 6.214, 5.392], [-1.534, 0.886, 5.333], [-0.002, 3.562, 5.323], [1.534, 6.224, 5.327], [1.543, 6.233, 7.201], [-0.004, 3.56, 7.196], [-1.537, 0.894, 7.208], [-3.09, 3.59, 7.22], [-6.146, 3.544, 7.245], [3.058, 3.563, 7.269], [-1.545, 6.208, 7.317], [-1.548, 2.687, 7.777], [1.498, 2.653, 7.822], [3.065, 5.358, 7.825], [-4.589, 2.67, 7.847], [0.036, 5.317, 7.88], [-7.688, 2.672, 7.903], [-3.113, 5.35, 7.959], [-1.744, 2.528, 9.614], [1.303, 2.576, 9.668], [2.999, 5.667, 9.691], [-4.244, 2.613, 9.728], [0.292, 5.235, 9.766], [-0.046, 0.0, 9.795], [-3.232, 5.412, 9.91], [2.049, 4.14, 10.993], [-4.97, 4.217, 11.004], [-1.319, 6.057, 11.05], [-0.287, 1.865, 11.082], [4.456, 4.894, 11.203], [-2.377, 3.795, 11.337], [1.136, 6.6, 11.367], [-2.755, 1.525, 12.13], [-0.075, 4.204, 12.229], [-6.833, 2.784, 12.3], [-3.696, 5.598, 12.507], [1.54, 2.49, 13.027], [-4.384, 3.149, 13.661], [2.427, 4.856, 13.827], [-0.775, 1.934, 13.95], [-1.39, 5.992, 13.966], [-6.776, 2.912, 14.94], [-2.947, 1.557, 15.16], [-3.728, 5.549, 14.993], [0.174, 4.157, 14.933], [4.726, 5.105, 15.856], [0.834, 6.402, 15.767], [1.651, 2.451, 15.704], [-2.143, 3.813, 15.781], [2.433, 4.645, 16.507], [-1.518, 6.082, 16.674], [-0.649, 1.96, 16.649], [-4.509, 3.334, 16.185], [0.11, 4.278, 17.692], [-3.811, 5.296, 17.74], [-3.149, 1.77, 17.708], [-6.507, 2.916, 17.763], [4.738, 5.17, 18.398], [0.888, 6.403, 19.744], [1.669, 2.45, 19.324], [-2.202, 3.806, 19.406]]}}], "notes_on_the_results": {"notes": ["the search could add or remove atoms at the chemical potentials given, as if from a reservoir, and the interface energy includes what that gained; had the two crystals been their only source, with pure elements left over, the same cells would give 2.14 J/m², or less if those elements reacted in turn"]}, "run_times": ["structure search with the learned potential PET-MAD (171 atoms): 932 s on 16 vCPUs (Intel Xeon).", "r²SCAN relaxation in our DFT code (171 atoms): 144 s on 16 vCPUs (AMD EPYC).", "r²SCAN single point in our DFT code (171 atoms): 981 s on 16 vCPUs (AMD EPYC)."]}